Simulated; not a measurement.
{"formula": "CeEuV2O8", "space_group": "I-4m2", "property": "band gap", "method": {"name": "HSE06, without phonons or spin–orbit coupling", "program": "dft", "known_error": "We have no test on trivalent europium, whose empty 4f level may set the gap, and in our tests on three chalcogenides of divalent europium, whose gaps start from 4f levels, HSE06 was 1 to 1.5 eV narrower than the measured gap."}, "notes": ["HSE06 with spin–orbit coupling isn't set up here for magnets.", "Spin–orbit coupling, which is left out, splits a partly filled f shell, and may change this gap markedly.", "Coordinates of k are in the reciprocal axes of the conventional cell.", "The remaining notes are on the crystal's structure and ground state.", "r²SCAN leaves the 4f electron of trivalent Ce at the Fermi level, which can make an insulator a metal. A partly filled 4f shell has several states in r²SCAN, and a calculation can end in one that is up to 0.1 eV per atom above the lowest. r²SCAN can make the volume of a compound of divalent Eu 5% too small. It also binds trivalent Eu too weakly, by about 0.6 eV for each Eu atom beyond its usual error, in our test against measurement.", "r²SCAN can give a metal moments that are too large, or that the real one lacks, and can choose the wrong order."], "caution": "Some of these results are doubtful; see the notes after them.", "structure": {"cell": {"a": 7.315, "c": 6.425}, "sites": [["Ce", "2a", 0, 0, 0], ["Eu", "2c", 0, 0.5, 0.25], ["V", "2b", 0, 0, 0.5], ["V", "2d", 0, 0.5, 0.75], ["O", "8i", 0.1782, 0, 0.6721], ["O", "8i", 0.3178, 0, 0.0831]], "relaxed_in": "r²SCAN", "starting_structure": "a calculated one, made by putting other elements into a structure from the Materials Project or the Crystallography Open Database and relaxing it with the learned potential PET-OMat"}, "values": {"band_gap_eV": 0.18, "gap_type": "direct", "valence_top_at": "Γ", "conduction_bottom_at": "Γ", "least_direct_gap_eV": 0.18, "band_gap_with_spin_orbit_eV": null}, "ground_state": {"method": "r²SCAN", "program": "dft", "energy_above_hull_meV_per_atom": 0, "band_gap_eV": 0.0, "magnetic_order": "ferromagnetic", "kind_of_order_is_decided_in_this_method": false}, "notes_on_the_results": {"notes": ["Both edges belong to the majority spin.", "The conduction bands are as low at a point near k = (0, 0, 0.27), to within 0.01 eV.", "HSE06's state is the lower of two that were found with the d or f orbitals filled differently, by 7 meV per atom.", "The remaining notes are on the crystal's structure and ground state.", "Its Eu has a moment of about 6 μB, which marks it as trivalent, or nearly so. The real trivalent ion has no moment in its ground state, since its orbital moment, which is left out here, cancels its spin. r²SCAN also puts its one empty majority-spin 4f level at or just above the Fermi level, which closes any real gap or makes it far too narrow.", "The magnetic order is undecided, since the lowest states are too close to rank with confidence.", "The ground state's Fermi level lies less than 0.1 eV above a gap of about 0.5 eV, with 1 electron between them for every 12 atoms, and less than 0.1 eV below a gap of about 0.7 eV, with 1 hole between them for every 12 atoms. r²SCAN puts europium's filled 4f states too high, which often closes a gap, and then makes its magnetic order unreliable. In that functional the crystal's electrons nearly fill whole bands, so the real one may well be a semiconductor."]}, "run_times": {"this_property": ["HSE06 single point with band energies, 3 runs (12 atoms, 96 k-points, bands at 7 k-points, spin-polarised): 13 to 39 min each on 16 vCPUs (Intel Xeon), summing to 67 min.", "PBEsol+U single point, 3 runs (12 atoms, 20 k-points, spin-polarised): 28 s to 1.7 min each on 4 vCPUs (Intel Xeon), summing to 2.9 min.", "PBEsol+U search for the lowest filling of the orbitals (12 atoms, 20 k-points, spin-polarised, light settings): 4.4 min on 4 vCPUs (Intel Xeon).", "Together these used 18 vCPU-hours."]}}